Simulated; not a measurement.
{"formula": "Zr2Ti2BiSb", "space_group": "I4mm", "property": "magnetic moments under pressure", "method": {"name": "r²SCAN, from cells of slightly less and more volume with the shape and atoms relaxed, at 0 K", "program": "dft", "known_error": "In our tests of r²SCAN on three strongly magnetic metals, the net moment's fall with pressure was within 12% of the measured one in two of them, but three times too small in YFe₂, and in 29 crystals whose d ln m/d ln V was 1 or more, another meta-GGA found no magnetic order in half, and typically differed by a factor of two in the rest."}, "notes": ["The values leave out spin–orbit coupling."], "caution": "The crystal's structure or ground state is in some doubt; see the notes after the results.", "structure": {"cell": {"a": 4.038, "c": 15.655}, "sites": [["Zr", "2a", 0, 0, 0], ["Zr", "2a", 0, 0, 0.3548], ["Ti", "4b", 0, 0.5, 0.1714], ["Bi", "2a", 0, 0, 0.8061], ["Sb", "2a", 0, 0, 0.543]], "relaxed_in": "r²SCAN", "starting_structure": "a calculated one from the Open Quantum Materials Database"}, "values": {"log_moment_slope_with_log_volume": 3.77, "hydrostatic_bulk_modulus_GPa": 111}, "ground_state": {"method": "r²SCAN", "program": "dft", "energy_above_hull_meV_per_atom": 5, "magnetic_order": "antiferromagnetic"}, "notes_on_the_results": {"notes": ["With 2% less and more volume (steps of 0.02 in ln V), and the shape and atoms relaxed, in the same magnetic order, the pressure changes by +2.32 and −2.13 GPa, which is a bulk modulus of 111 GPa. Each 1% of volume changes a by 0.39% and c by 0.23%.", "The integral of the spin density's size, which is 0.25 μB per atom, changes by −7.94% when squeezed and by +7.14% when stretched, so d ln m/d ln V is 3.77.", "The remaining notes are on the crystal's structure and ground state.", "Only some starts reach its moments, and DFT often gives such a metal moments that the real one lacks, so this one's may not be real.", "In its magnetic order, a distortion strains the crystal by up to 0.5% and shifts atoms by up to 0.03 Å, which is averaged out in the structure that is given."]}, "run_times": {"this_property": ["r²SCAN relaxation in a fixed cell, 7 runs (12 atoms, 405 k-points, spin-polarised): from 51 s (3 steps) to 2.2 min (5 steps) on 16 vCPUs (AMD EPYC), summing to 10 min."]}}